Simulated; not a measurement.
{"formula": "Ag3AuSeS", "space_group": "I2_13", "property": "electric field gradients and quadrupole couplings", "method": {"name": "r²SCAN", "program": "dft", "known_error": "These runs use's own PAW data, which differ from the ground state's."}, "notes": ["The gradients are for atoms at rest. Vzz is the tensor's principal value of largest size. A coupling is the size of eQVzz/h, for the isotope's tabulated quadrupole moment Q (Stone, IAEA, INDC(NDS)-0833, 2021). A site's number counts its element's sites in the structure's order.", "Spin–orbit coupling is left out, which can move the gradients at and beside Au. In our tests it moved some heavy elements' by next to nothing, and Bi's in Bi₂Se₃ by over half.", "The remaining notes are on the crystal's structure and ground state.", "r²SCAN puts Cu's and Ag's filled d levels too high, so such a compound's gap is typically 0.6 to 1.1 eV too narrow, and can close."], "values": {"sites": {"Ag1": {"Vzz_1e21_V_per_m2": -2.69, "asymmetry": 0.33}, "Ag2": {"Vzz_1e21_V_per_m2": -4.72, "asymmetry": 0.43}, "Au": {"Vzz_1e21_V_per_m2": -43.0, "asymmetry": 0.0, "Vzz_axis": "along ⟨111⟩ (along its bonds to S and Se)", "isotope": "197Au", "quadrupole_coupling_size_MHz": 568, "highest_NQR_line_MHz": 284}, "Se": {"Vzz_1e21_V_per_m2": 5.45, "asymmetry": 0.0}, "S": {"Vzz_1e21_V_per_m2": 2.81, "asymmetry": 0.0, "isotope": "33S", "quadrupole_coupling_size_MHz": 4.71, "highest_NQR_line_MHz": 2.35}}}, "structure": {"cell": {"a": 9.905}, "sites": [["Ag", "12b", 0.3694, 0, 0.25], ["Ag", "12b", 0.8633, 0, 0.25], ["Au", "8a", 0.1245, 0.1245, 0.1245], ["Se", "8a", 0.4808, 0.4808, 0.4808], ["S", "8a", 0.2622, 0.2622, 0.2622]], "relaxed_in": "r²SCAN", "starting_structure": "a calculated one from the Materials Project"}, "ground_state": {"method": "r²SCAN", "program": "dft", "energy_above_hull_meV_per_atom": 5, "magnetic_order": "none"}, "notes_on_the_results": {"notes": ["Among the atoms of Au, Vzz lies along 4 different directions.", "By Löwdin's projections in the DFT code, Au's d orbitals hold 9.69 electrons, and dxy + dx²−y² − (dxz + dyz)/2 − dz² is +0.21, with z along the axis of Vzz. These counts move charge from anions to cations, so they compare only between sites with like neighbours, and to about 0.03 electron. A positive imbalance makes Vzz more positive, but uneven p orbitals, which aren't counted, often outweigh it.", "The gradient at Au is less sure than the known error says. Those of linear gold(I) were 11 to 38% too small, and those of square-planar gold(III) up to 1.9 mm/s off, most of all where the measured one is near zero."]}, "run_times": {"this_property": ["r²SCAN single point with electric field gradients (24 atoms, 5×5×5 k-mesh): 2.0 min on 4 vCPUs (Intel Xeon).", "r²SCAN single point (24 atoms, 5×5×5 k-mesh): 57 s on 4 vCPUs (AMD EPYC).", "Together these used 12 vCPU-minutes."]}}